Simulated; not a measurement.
{"formula": "TlIn3Br8", "space_group": "C2/m", "property": "Bader charges", "method": {"name": "r²SCAN+rVV10, with Bader's analysis of the density", "program": "our DFT code", "known_error": "In our tests on over 100 crystals, our DFT code's and VASP's mean charges of an element differed by 0.01 e in the median, and by about 0.3 e at most, in perchlorates, where our DFT code's match a calculation with all the electrons."}, "notes": ["Sites are numbered by element in the order of the structure's list, and are given only where an element's atoms differ by 0.05 e or more.", "A Bader charge is not an oxidation state: in a salt it's usually smaller, and in an alloy it also counts how the atoms share the space.", "Our own script averages the atoms' charges, and gives any maximum of the density on a bond between two like atoms of a non-metal or metalloid to those atoms.", "The values leave out spin–orbit coupling.", "The remaining notes are on the crystal's structure and ground state.", "Without spin–orbit coupling, the gap in r²SCAN+rVV10 of a halide of Tl or Pb is typically about 10% too narrow."], "caution": "The crystal's structure or ground state is in some doubt; see the notes after the results.", "values": {"mean_charges_e": {"Tl": 0.74, "In": 1.23, "Br": -0.56}, "charges_of_unlike_sites_e": {"In1": 0.78, "In2": 1.46}, "mean_basin_volumes_Å3": {"Tl": 34.4, "In": 23.6, "Br": 39.3}}, "structure": {"cell": {"a": 10.476, "b": 7.847, "c": 10.732, "beta": 89.94}, "sites": [["Tl", "2a", 0, 0, 0], ["In", "2c", 0, 0, 0.5], ["In", "4i", 0.4305, 0, 0.2506], ["Br", "4i", 0.314, 0, 0.4556], ["Br", "4i", 0.3165, 0, 0.0445], ["Br", "8j", 0.071, 0.2372, 0.251]], "relaxed_in": "r²SCAN+rVV10", "starting_structure": "a calculated one from the Alexandria database"}, "ground_state": {"method": "r²SCAN+rVV10", "program": "our DFT code", "energy_above_hull_meV_per_atom": 65, "magnetic_order": "none"}, "notes_on_the_results": {"notes": ["The basins leave out 5% of the cell, where the density is under 0.001 electrons per bohr³.", "The remaining notes are on the crystal's structure and ground state.", "The crystal's relaxation moved far from the starting structure."]}, "run_times": {"this_property": ["Our DFT code, r²SCAN+rVV10 single point with Bader charges (12 atoms, 96 k-points): 19 s on 16 vCPUs (Intel Xeon)."]}}